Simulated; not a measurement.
{"formula": "Tl3ErI6", "space_group": "C2", "property": "refractive index and optical absorption", "method": {"name": "r²SCAN+rVV10 by independent particles, moved to HSE06's gap, without excitons, local fields, phonons or spin–orbit coupling", "program": "our DFT code", "known_error": "We have no test with 4f electrons held in the core, and in our tests on 54 other crystals with direct gaps over 1.2 eV, it missed the refractive index measured below the gap by 3% on average."}, "notes": ["If p, d or f levels of Tl and I form a band edge, spin–orbit coupling mixes them, which can brighten a weak or forbidden transition, though not one that parity forbids, and can shrink the spread between polarisations. The 4f electrons of Er are held in the core, so every transition from or to them is missing, and the real crystal can absorb light below these onsets.", "The onsets share the error of HSE06's gap. In our tests on ten halides of Tl or Pb, HSE06 without spin–orbit coupling missed the measured gap by 0.3 eV on average, either way.", "In our tests on five halides of Tl or Pb, HSE06's gap with the coupling was 0.4 to 1.0 eV narrower than the measured one.", "Coordinates of k are in the reciprocal axes of the conventional cell.", "The remaining notes are on the crystal's structure and ground state.", "Er is calculated as trivalent, with its 4f electrons held in the core, so their moment and levels are left out. Its PAW file is pslibrary's, regenerated with an added f projector that was set by agreement with VASP.", "The gap in r²SCAN+rVV10 is usually too narrow, but the 4f levels that are left out, above all Pr's and Tb's, can really lie inside a wide gap, and make the real one narrower still.", "With spin–orbit coupling a gap in r²SCAN+rVV10 is usually too narrow, so it needn't be nearer the real one than the gap without.", "The ground state's values with spin–orbit coupling are our DFT code's without it, plus the changes that VASP finds in r²SCAN, since our DFT code can't add it with our PAW files that hold 4f electrons in the core."], "caution": "Some of these results are doubtful; see the notes after them.", "values": {"refractive_index_at_long_wavelengths": 2.2, "electronic_permittivity": 4.85, "refractive_index_at_589_nm": 2.33, "refractive_index_at_589_nm_by_polarisation": {"at 35° from c": 2.25, "at 12° from a": 2.35, "along b": 2.38}, "birefringence_at_long_wavelengths": 0.102, "birefringence_at_589_nm": 0.131, "abbe_number": 13, "onset_of_direct_absorption_at_1_per_μm_eV": 3.76, "onset_above_band_gap_eV": 0.52, "onset_of_direct_absorption_at_10_per_μm_eV": 3.89, "direct_absorption_at_589_nm_per_μm": 0, "efficiency_of_an_ideal_solar_cell_0.5_μm_thick_by_direct_absorption_percent": 0.6}, "structure": {"cell": {"a": 8.289, "b": 14.597, "c": 7.877, "beta": 112.94}, "sites": [["Tl", "2a", 0, 0, 0], ["Tl", "2a", 0, 0.3413, 0], ["Tl", "2b", 0, 0.4945, 0.5], ["Er", "2a", 0, 0.6723, 0], ["I", "4c", 0.2122, 0.6737, 0.7644], ["I", "4c", 0.2422, 0.5291, 0.2448], ["I", "4c", 0.2343, 0.8146, 0.2506]], "relaxed_in": "r²SCAN+rVV10", "starting_structure": "a calculated one, made by putting other elements into a structure from the Materials Project or the Crystallography Open Database and relaxing it with the learned potential PET-OMat"}, "ground_state": {"method": "r²SCAN+rVV10", "program": "our DFT code", "energy_above_hull_meV_per_atom": 32, "magnetic_order_without_4f_moments": "none"}, "notes_on_the_results": {"notes": ["Every transition is moved up by 0.39 eV, which makes the least direct gap 3.46 eV, as in HSE06. The band gap in HSE06 is 3.24 eV, and without phonons nothing is absorbed between the two.", "The transition across r²SCAN+rVV10's least direct gap, at the zone-boundary point k = (0, 1, 0), is weak: its Kane energy 2|p|²/m is 0.22 eV, as a mean over polarisations. The first transition at that point whose mean Kane energy is 1 eV or more lies 0.44 eV higher.", "Direct absorption that is under 1 per μm, but can still matter in a thick piece, begins at the least direct gap of 3.46 eV.", "Some polarisation reaches 1 per μm at 3.64 eV, and at 3.79 eV all of them do, a spread of 0.15 eV. The first polarisation lies at 43° from a and the last at 21° from c, 89° apart.", "Up to 10 eV, the mean ε₂, smoothed by 0.1 eV, has a peak of 9.2 at 5.6 eV.", "Spin–orbit coupling, which is left out, narrows the least direct gap by an estimated 0.37 eV, and may move the onsets by as much. A solar cell's efficiency could be far from this one.", "The remaining notes are on the crystal's structure and ground state.", "The ground state's band edges weren't searched for again with spin–orbit coupling, so its gap with that may be too wide."]}, "run_times": {"this_property": ["Our DFT code, HSE06 single point with band energies (10 atoms, 3×3×3 k-mesh, bands at 7 k-points): 5.3 min on 16 vCPUs (Intel Xeon).", "Our DFT code, r²SCAN+rVV10 single point with independent-particle optics (10 atoms, 40 k-points, 154 bands, k·p interpolation between the k-points): 2.5 min on 4 vCPUs (Intel Xeon).", "Our DFT code, r²SCAN+rVV10 single point with independent-particle optics (10 atoms, 40 k-points, 1 k-point for the optics, 33 empty bands): 88 s on 4 vCPUs (Intel Xeon).", "Together these used 1.7 vCPU-hours."]}}